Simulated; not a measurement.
{"formula": "C14H18Br2N2Pd", "space_group": "P-1", "property": "Bader charges", "method": {"name": "r²SCAN+rVV10, with Bader's analysis of the density", "program": "our DFT code", "known_error": "In our tests on over 100 crystals, our DFT code's and VASP's mean charges of an element differed by 0.01 e in the median, and by about 0.3 e at most, in perchlorates, where our DFT code's match a calculation with all the electrons."}, "notes": ["Sites are numbered by element in the order of the structure's list, and are given only where an element's atoms differ by 0.05 e or more.", "A Bader charge is not an oxidation state: in a salt it's usually smaller, and in an alloy it also counts how the atoms share the space.", "Our own script averages the atoms' charges, and gives any maximum of the density on a bond between two like atoms of a non-metal or metalloid to those atoms.", "The remaining notes are on the crystal's structure and ground state.", "In a crystal of molecules, the gap in r²SCAN+rVV10 was typically 35 to 45% narrower than by G₀W₀ in our tests."], "structure": {"cell": {"a": 7.48, "b": 7.888, "c": 7.794, "alpha": 112.85, "beta": 114.56, "gamma": 94.99}, "sites": [["N", "2i", 0.1104, 0.267, 0.2547], ["H", "2i", 0.0446, 0.7054, 0.3774], ["H", "2i", 0.1275, 0.7098, 0.1075], ["H", "2i", 0.2047, 0.5167, 0.9723], ["H", "2i", 0.2372, 0.0331, 0.4449], ["H", "2i", 0.2845, 0.7501, 1.0015], ["H", "2i", 0.3479, 0.78, 0.7245], ["H", "2i", 0.3882, 0.071, 0.3314], ["H", "2i", 0.4882, 0.5145, 0.7632], ["H", "2i", 0.4908, 0.1942, 0.6127], ["Pd", "1a", 0, 0, 0], ["C", "2i", 0.0285, 0.408, 0.232], ["C", "2i", 0.114, 0.5949, 0.3993], ["C", "2i", 0.1577, 0.6443, 0.9744], ["C", "2i", 0.2709, 0.3031, 0.4426], ["C", "2i", 0.2808, 0.6353, 0.592], ["C", "2i", 0.3522, 0.1412, 0.4594], ["C", "2i", 0.358, 0.4873, 0.6142], ["Br", "2i", 0.2172, 0.1107, 0.8748]], "relaxed_in": "r²SCAN+rVV10", "starting_structure": "a measured one from the Crystallography Open Database"}, "values": {"mean_charges_e": {"N": -1.27, "H": 0.06, "Pd": 0.65, "C": 0.13, "Br": -0.51}, "charges_of_unlike_sites_e": {"H1": 0.08, "H2": 0.05, "H3": 0.05, "H4": 0.06, "H5": 0.05, "H6": 0.1, "H7": 0.04, "H8": 0.08, "H9": 0.03, "C1": 0.51, "C2": -0.02, "C3": -0.04, "C4": 0.51, "C5": -0.03, "C6": -0.02, "C7": -0.01}, "mean_basin_volumes_Å3": {"N": 11.4, "H": 6.4, "Pd": 16.8, "C": 9.6, "Br": 39.0}}, "ground_state": {"method": "r²SCAN+rVV10", "program": "our DFT code", "energy_above_hull_meV_per_atom": 140, "magnetic_order": "none"}, "run_times": {"this_property": ["Our DFT code, r²SCAN+rVV10 single point with Bader charges (37 atoms, 120 k-points): 26 s on 16 vCPUs (AMD EPYC)."]}}